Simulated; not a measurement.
{"film": "amorphous In–Ga–Zn oxide (In:Ga:Zn = 3:2:1)", "defect": "an oxygen vacancy", "series": "Oxygen vacancies in amorphous In–Ga–Zn oxide (In:Ga:Zn = 3:2:1), from site to site", "method": "Plane-wave PAW DFT in our DFT code, at the one k-point (¼, ¼, ¼) and at the film's own fixed lattice. r²SCAN found the structures, with the middle of a smooth cutoff at 330 eV in the searches and then at 540 eV. HSE06, DD-PBE0 and HISS are single points at those structures, at 510 eV. DD-PBE0 has 1/ε∞ = 0.267 of exact exchange, by the film's calculated ε∞, and HISS is a double range-separated hybrid. An even number of electrons was relaxed without spin, and then tested for a lower magnetic state in r²SCAN, but in the hybrids only at saddles with a narrow gap. \"HSE06, relaxed\" is no single point, but has each structure converged again in HSE06. At each charge DFT relaxed starting structures about the site, and for a full shell that stayed there a learned potential proposed more. The lowest form at the site was taken, which needn't be the lowest in the cell. Where hops were searched, it then settled, step by step, into any lower minimum that it reaches with its electrons kept, either over less than 0.2 eV or, if that minimum is no hop away, by a way no higher than its lowest hop. Values are for the settled form unless they say otherwise. A vacancy lies at that O site of the perfect film which is left over when all O are matched to those by the least movement, so it can move while trapped electrons stay on some of the same metals. An ionised one often settles at another site, and its main level then includes that move. Annealing, which wasn't done, would let an ionised one find lower sites and the glass close up further about it, and so raise its levels. A formation energy has the Fermi level at the conduction edge, counts O from ½O₂ and H from ½H₂ at rest, and has Kumagai and Oba's correction for a charge's images. A level (q/q′) is the Fermi level at which those charges tie. Levels are counted from the same method's conduction edge in the perfect cell, with its atoms at rest, so a negative one is in the gap and a positive one in the band. That edge is at Γ, from a 2×2×2 mesh. Electrons that spread over more than a quarter of the atoms are the band's, and give no value. Atoms' shares and charges, lengths and harmonic wavenumbers are r²SCAN's. A free energy adds the ideal gas and three modes for each atom that comes or goes, and no other change in the film's vibrations or edges. To see whether the glass itself had relaxed, each full shell's form was undone, with any missing O put back in the best of up to 25 holes. A form one hop away wasn't, and may include such a gain. It's the end of one of the lowest few hops, and others may end lower. In, Ga and Zn count as bonded to O within 2.65, 2.35 and 2.5 Å, and to H within 2.45, 2.2 and 2.25. A bond to O is broken or made if it passes that by 0.15 Å on both sides. Coordinates are in Å from the O, the vacant site, the H or the middle of two H.", "film's_making": "The film is modelled by 8 cubic, periodic and stoichiometric cells of 174 atoms, with no surface and no hydrogen of their own. A learned potential cooled each from a melt, at 10 K/ps from 1,900 to 700 K, at no pressure. r²SCAN relaxed the cells to zero pressure, though a cube keeps a shear stress of about 1 GPa, and aged them: it put a vacancy (neutral, and +2) or a proton at each O, or a hydride beside each metal atom, relaxed, undid that and relaxed again, and kept any form that was over 0.04 eV lower with no O–O or metal–metal bond. A wider search can still find lower ones. A sputtered or ALD film isn't made so, and its structure may differ.", "known_errors": "At 34 sites r²SCAN's search was repeated with twice the effort and another seed. Of their 60 forms, 49 kept their energy within 0.05 eV. Seven came out lower, by up to 0.4 eV (about 30% of r²SCAN's gap), and four higher, by up to 0.75. Forms in five compositions were relaxed again in cells eight times as large, in r²SCAN at the lower cutoff and with no new search. Some bare vacancies then gave their electrons to the band, and fell by 0.4 to 1.5 eV (30% of r²SCAN's gap or more), so the small cell can hold forms that a film wouldn't. They were all three neutral ones whose filled level lay within 0.3 eV of the conduction edge, three of 13 from there to 0.7, and seven of nine at +1 within 0.6, but none of 13 deeper forms. With electrons kept at the defect, 39 levels moved by 0.05 eV (root mean square; 4% of that gap), and 81 formation energies by 0.06, but 20 others, in which more than five atoms move over 0.5 Å, by 0.18 (15%). At the same structures, 16 r²SCAN levels differed in VASP by 0.04 eV, and 40 formation energies by 0.07 (root mean squares; 3 and 5% of the gap). From each method's conduction edge, 29 levels lay on average 0.57 eV higher in r²SCAN than in the RPA with G₀W₀'s edge, and 0.40 higher in HSE06 (19 and 14% of G₀W₀'s gap). DD-PBE0's and HISS's differed from the RPA's by 2 and 5% of it (root mean squares), though their gaps are 17% wider. Where the ionised vacancy barely stays at its site, how far it settles depends on the search. ", "lab_check": "We found no measured thermodynamic level or formation energy of this defect in an amorphous film, so those and their trends with composition are unchecked. In crystalline ZnO, each method makes the vacancy deep, with no stable +1 charge, as is observed. Its filled level's depth there was 32% (1.0 eV) less than its absorption peak's energy in HSE06, which misses our bar of 0.8 eV, and 9 to 11% less in DD-PBE0 and HISS. With no bar set, 53 neutral vacancies' filled levels in amorphous InGaZnO₄ were compared with the mean optical depths of states in two sorts of transistor, which were put down to vacancies only by comparison with DFT. On average HSE06's were 17 and 31% too shallow, DD-PBE0's 36 and 13% too deep, and HISS's within 15%. HSE06's gap of amorphous InGaZnO₄ is 21% under measured ones, and DD-PBE0's and HISS's are 8 to 9% over.", "cell": {"atoms": "In36 Ga24 Zn12 O102", "side_Å": 13.07, "film's_density_g/cm³": 6.15}, "site": "cell 1, site 94 (In2Ga), an O that was chosen at random, apart from its cell's others", "that_O_in_the_perfect_film": {"its_metals_(and_how_many_O_each_has)": "Ga at 1.96 Å (5 O), In at 2.02 Å (5 O), In at 2.09 Å (6 O)", "Bader_charge_e": -1.31, "electron's_potential_energy_over_the_mean_at_O_eV": 0.52, "atoms_within_3.5_Å_xyz": "O 0.00 0.00 0.00; Ga -1.12 1.50 -0.59; In -0.49 -1.96 0.07; In 1.79 1.09 -0.01; O -1.25 0.60 -2.26; O 0.26 2.66 -0.11; O -2.54 0.95 0.49; In 0.55 -0.68 -2.84; O 2.12 0.38 -2.06; O 0.50 -2.48 -1.69; O 1.54 1.54 2.14; O -0.88 -0.78 2.93; O -2.37 -1.94 -1.04; O 3.28 -0.44 0.40; Ga -2.80 -0.41 -2.01"}, "cell's_gap_eV": {"r²SCAN": 1.32, "HSE06": 2.41, "DD-PBE0": 3.26, "HISS": 3.31, "HSE06, relaxed": 2.5}, "calculated_static_permittivity_in_the_correction": 14.0, "charges": [{"charge": "+2", "starting_structures": "26, of which 1 went to another place or bonding", "film's_change": {"furthest_move": "O by 0.71 Å", "move_over_0.5_Å": "2 O, 1 Zn and 1 In", "bonds_broken": "1 In–O, 1 Ga–O and 1 Zn–O", "bonds_made": "1 In–O and 1 Zn–O"}, "atoms_within_3.5_Å_xyz": "O -1.05 0.37 -1.82; In 1.86 1.17 -0.01; Ga -1.30 1.79 -0.68; O 0.25 2.56 -0.10; In -0.62 -2.55 -0.06; O -2.48 0.97 0.49; O 0.71 -2.30 -1.54; O 2.08 0.42 -1.98; O 1.53 1.50 2.08; In 0.57 -0.66 -2.86; O 3.11 -0.55 0.37; O -0.83 -0.73 3.01; O -2.45 -2.00 -1.03; Ga -2.74 -0.41 -1.91", "formation_energy_eV": {"r²SCAN": 2.73, "HSE06": 2.83, "DD-PBE0": 3.58, "HISS": 3.77, "HSE06, relaxed": 2.91}, "of_which_the_images'_correction_in_r²SCAN_eV": 0.36, "a_lower_form_one_hop_away": {"hop": "the vacancy moves", "barrier_in_r²SCAN_eV": 0.45, "formation_energy_eV": {"r²SCAN": 2.52, "HSE06": 2.7, "DD-PBE0": 3.47, "HISS": 3.81, "HSE06, relaxed": 2.78}}}, {"charge": "+1", "starting_structures": "4, of which 1 gave electrons to the conduction band", "trapped_electrons": {"of_the_highest_filled_level": "In with 4 O has 31% (and gains 0.45 e), In with 5 O has 7% (and gains 0.13 e)", "closest_of_those_metals": "In–In at 3.67 Å, against 3.80 in the perfect film"}, "film's_change": {"furthest_move": "O by 0.38 Å", "bonds_broken": "1 In–O"}, "trapped_electrons'_Kohn–Sham_level_eV": {"r²SCAN": -0.47, "HSE06": -0.96, "DD-PBE0": -1.74, "HISS": -1.51, "HSE06, relaxed": -0.99}, "formation_energy_eV": {"r²SCAN": 3.08, "HSE06": 3.12, "DD-PBE0": 3.53, "HISS": 3.89, "HSE06, relaxed": 3.16}, "of_which_the_images'_correction_in_r²SCAN_eV": 0.11}, {"charge": "0", "starting_structures": "34, of which 5 gave electrons to the conduction band", "trapped_electrons": {"of_the_highest_filled_level": "In with 3 O has 27% (and gains 0.76 e), In with 5 O has 12% (and gains 0.32 e)", "closest_of_those_metals": "In–In at 3.14 Å, against 3.80 in the perfect film"}, "film's_change": {"furthest_move": "In by 0.39 Å"}, "atoms_within_3.5_Å_xyz": "In -0.36 -1.60 0.20; In 1.57 0.87 0.02; Ga -1.33 1.80 -0.75; O -1.17 0.56 -2.12; O 0.20 2.56 -0.11; O -2.49 0.92 0.41; O 2.05 0.27 -2.00; O 1.47 1.50 2.13; O 0.46 -2.48 -1.64; In 0.52 -0.78 -2.90; O -0.90 -0.74 2.91; O -2.33 -1.94 -0.97; O 3.32 -0.42 0.46; Ga -2.76 -0.42 -1.93", "trapped_electrons'_Kohn–Sham_level_eV": {"r²SCAN": -0.43, "HSE06": -0.94, "DD-PBE0": -1.71, "HISS": -1.42, "HSE06, relaxed": -1.03}, "formation_energy_eV": {"r²SCAN": 3.05, "HSE06": 2.87, "DD-PBE0": 2.93, "HISS": 3.38, "HSE06, relaxed": 2.88}}], "level_(+2/0)_from_the_conduction_edge_eV": {"r²SCAN": 0.16, "HSE06": 0.02, "DD-PBE0": -0.33, "HISS": -0.19, "HSE06, relaxed": -0.02}, "that_level_with_the_lower_forms_one_hop_away_eV": {"r²SCAN": 0.27, "HSE06": 0.09, "DD-PBE0": -0.27, "HISS": -0.22, "HSE06, relaxed": 0.05}, "stable_charge_at_the_conduction_edge,_before_any_hop": {"r²SCAN": "+2", "HSE06": "+2", "DD-PBE0": "0", "HISS": "0", "HSE06, relaxed": "0"}, "those_methods_agree_on_it": false, "levels_with_every_charge_at_the_chosen_site_eV": {"(+2/+1)": {"r²SCAN": 0.35, "HSE06": 0.29, "DD-PBE0": -0.05, "HISS": 0.12, "HSE06, relaxed": 0.24}, "(+1/0)": {"r²SCAN": -0.03, "HSE06": -0.24, "DD-PBE0": -0.6, "HISS": -0.51, "HSE06, relaxed": -0.28}}, "correlation_energy_U_there,_the_second_electron's_level_less_the_first's_eV": {"r²SCAN": -0.37, "HSE06": -0.53, "DD-PBE0": -0.55, "HISS": -0.64, "HSE06, relaxed": -0.52}, "notes": ["At charge +1, in r²SCAN, the highest filled level lies over the conduction edge or within 0.6 eV of it, so in a larger cell the band may take its electrons.", "In relaxed HSE06, the other charge is the stable one after that hop."], "note_on_the_runs": "A run of rough relaxations has up to four, with the time of all and the steps of the longest.", "run_times": ["rough r²SCAN relaxations of a search, in our DFT code, 27 runs (173 to 174 atoms): 71 to 567 s each on 8 vCPUs (AMD EPYC).", "relaxations with a learned potential, and not DFT, 2 runs (173 atoms): 6 s each on one shared H100.", "r²SCAN relaxation and single point, in our DFT code, 3 runs (173 atoms): 196 to 602 s each on 8 vCPUs (AMD EPYC, Intel Xeon).", "single points in HSE06, DD-PBE0, HISS, with the search for lower states, in our DFT code, 4 runs (173 to 174 atoms): 37 to 93 s each on one H200.", "HSE06 relaxation and single point, in our DFT code, 4 runs (173 to 174 atoms): 20 to 42 s each on one H200.", "rough r²SCAN relaxations of a search, in our DFT code (173 atoms): 334 s on 4 vCPUs (AMD EPYC).", "the molecule O₂ in each method, in our DFT code (2 atoms): 291 s on 8 vCPUs (AMD EPYC).", "r²SCAN force constants by finite differences, in our DFT code (174 atoms): 211 s on 8 vCPUs (AMD EPYC).", "rough r²SCAN relaxations of a search, in our DFT code (174 atoms): 8 s on one H200.", "r²SCAN relaxation and single point, in our DFT code (174 atoms): 12 s on one H200.", "single points in r²SCAN, HSE06, DD-PBE0, HISS, with the search for lower states, in our DFT code (174 atoms): 121 s on one H200.", "single points in HSE06, with the search for lower states, in our DFT code (174 atoms): 51 s on one H200."]}